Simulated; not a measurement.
{"material": "amorphous Y₅₉Si₄₁ oxide", "nominal_atomic_percent": {"O": 63.03, "Si": 15.16, "Y": 21.81}, "how_its_cells_were_made": "The learned potential PET-MAD-S 1.6 cooled 6 melts of about 100 atoms (starting temperature 4000 to 4400 K) at 87 to 96 K/ps, with its pressure corrected to DFT's, to 45% of their starting temperature, and then to 300 K in a few ps. VASP, in r²SCAN+rVV10 without spin, then relaxed each glass's atoms and volume at 0 K. Springs kept the hot anions from pairing. So fast a quench leaves more disorder than a real glass has, and the composition may really crystallise or unmix.", "cell": "Number 1 of 6. One cell's values scatter about the glass's.", "atoms_in_the_cell": {"O": 63, "Si": 15, "Y": 22}, "structure": {"method": "A learned potential's quench, last relaxed in r²SCAN+rVV10 by our DFT code.", "cubic_cell_side_angstrom": 11.027, "positions_angstrom": {"O": [[9.76, 5.88, 6.9], [4.95, 8.34, 4.32], [9.94, 8.31, 1.43], [6.79, 10.43, 8.95], [6.97, 4.84, 0.61], [7.47, 7.17, 10.37], [6.58, 9.04, 6.71], [1.43, 2.23, 9.07], [5.49, 1.99, 4.46], [2.8, 4.71, 9.05], [3.9, 2.42, 10.43], [3.8, 2.66, 7.41], [9.12, 4.53, 2.3], [9.15, 8.45, 8.26], [3.71, 10.58, 3.7], [4.63, 7.0, 10.63], [2.62, 6.69, 2.82], [9.22, 5.29, 10.18], [4.68, 2.13, 1.88], [2.66, 0.7, 1.08], [1.93, 4.52, 6.58], [4.3, 5.38, 7.15], [0.28, 2.66, 0.42], [3.95, 9.78, 9.42], [4.52, 4.99, 1.83], [6.72, 3.73, 3.01], [6.52, 6.46, 6.39], [2.64, 2.09, 4.48], [0.89, 8.43, 3.75], [10.93, 10.59, 4.64], [0.55, 5.99, 4.43], [6.24, 3.79, 6.72], [8.02, 1.96, 0.91], [1.48, 8.79, 0.63], [6.64, 2.27, 9.06], [4.92, 8.81, 1.83], [2.11, 4.14, 2.84], [0.38, 5.78, 1.58], [6.4, 10.34, 3.32], [2.68, 7.97, 8.08], [10.98, 10.81, 1.63], [11.01, 8.53, 6.35], [10.08, 1.19, 9.16], [5.25, 0.34, 0.05], [6.65, 4.88, 9.15], [5.0, 5.3, 4.66], [5.9, 0.6, 6.92], [0.09, 1.29, 6.84], [8.51, 10.86, 6.8], [9.34, 8.38, 4.35], [7.44, 6.38, 2.7], [3.57, 10.05, 6.83], [7.67, 10.01, 0.6], [10.47, 9.77, 10.34], [0.6, 6.62, 9.36], [0.07, 2.02, 3.65], [9.93, 3.56, 5.57], [8.47, 3.53, 7.74], [1.52, 10.37, 8.64], [2.58, 7.26, 5.5], [8.65, 0.86, 3.32], [10.83, 3.74, 8.07], [2.44, 5.39, 0.37]], "Si": [[3.19, 4.16, 7.57], [6.98, 10.49, 7.3], [5.59, 5.17, 6.15], [7.64, 5.56, 10.32], [2.87, 9.61, 8.22], [7.52, 4.81, 2.19], [0.01, 9.38, 0.83], [6.94, 3.57, 8.17], [1.93, 5.44, 1.91], [10.81, 9.02, 4.82], [0.09, 2.1, 8.22], [9.68, 4.27, 6.99], [4.1, 1.36, 0.63], [1.75, 7.08, 4.16], [4.94, 9.61, 3.27]], "Y": [[10.42, 10.18, 7.98], [4.57, 7.95, 6.39], [5.16, 6.74, 2.75], [0.73, 4.4, 10.17], [9.84, 2.46, 1.93], [2.55, 7.45, 10.32], [8.02, 0.72, 10.29], [1.06, 3.63, 4.72], [1.05, 0.77, 10.62], [9.9, 6.52, 2.87], [5.82, 9.02, 10.73], [6.62, 1.52, 2.69], [4.3, 3.53, 3.46], [8.36, 7.67, 6.46], [8.45, 9.86, 2.56], [9.67, 7.53, 10.09], [9.58, 1.3, 5.22], [1.67, 0.49, 3.19], [4.54, 4.73, 10.75], [4.14, 0.97, 5.61], [1.05, 6.6, 7.15], [4.83, 1.03, 8.88]]}}, "density": {"method": "The volume that VASP's r²SCAN+rVV10 gave after the learned potential's quench.", "known_error": "It was 4% from the measured density (root mean square) in 45 oxide glasses and dense films.", "g_per_cm3": 4.19}, "thermal_conductivity": {"method": "Calculated by the harmonic theory of Allen and Feldman, in r²SCAN+rVV10 without spin, by our plane-wave PAW DFT code. That relaxed the cell's atoms again at its volume, to 0.003 eV/Å, and found its force constants by perturbation theory, at 500 eV and Γ. They were interpolated to 4×4×4 wavevectors, with the long-ranged forces of the Born charges. A mode's diffusivity sums its couplings to the others by the heat flux, and we gave that sum's delta function a Gaussian's standard deviation of 1.2 meV, which is four spacings of the lower half of the modes. The modes have Bose–Einstein statistics, and the structure is frozen at every temperature. Anharmonicity, the long free paths of sound waves, any electrons' heat and a film's interfaces are left out.", "known_error": "It usually reads low, and it failed its check on films. For about 55 bulk oxide glasses at room temperature, it gave a median 0.8 of the measured value, and 0.65 to 1.1 for eight in ten. About a quarter of those were measured as diffusivities, which we multiplied by our own heat capacities. For 19 oxide and nitride films the median was 0.8 too, but that range was 0.5 to 1.6, and it predicted the changes between one laboratory's films no better than assuming none. In–Zn and In–Ga–Zn oxides read 0.45 to 0.75, and no oxide of Hf or Zr could be checked. Other temperatures are nearly unchecked, and the cold values can be much lower still, as Si₃N₄'s was at 100 K.", "at_300_k_w_per_m_k": 0.763, "along_x_y_and_z_at_300_k_w_per_m_k": [0.801, 0.768, 0.72], "by_temperature_w_per_m_k": {"100 K": 0.431, "150 K": 0.568, "200 K": 0.658, "250 K": 0.719, "300 K": 0.763, "400 K": 0.819, "500 K": 0.852, "600 K": 0.872}}, "dielectric_response": {"method": "Perturbation theory in r²SCAN+rVV10 by our DFT code, on a shifted 2×2×2 mesh, with the ions' part from the harmonic modes at Γ. One soft mode can dominate that part in a cell.", "known_error": "These weren't themselves checked against measurements. In 356 oxide cells both constants were a median 2% above those of a method in VASP, whose static constant erred by about 25% against measured oxides. That one was 1.6 to 1.8 times too high for five of nine films with much La or Zr, and only 0.4 to 0.6 of the four highest measured constants, those of Nb₂O₅, SrTa₂O₆, LaLuO₃ and a bismuth borate.", "electronic_dielectric_constant": 3.26, "static_dielectric_constant": 12.9, "mean_born_charges_e": {"O": -2.05, "Si": 3.19, "Y": 3.7}}, "run_times": ["r²SCAN+rVV10 relaxation, perturbation theory with a field and Allen–Feldman sums in our DFT code (100 atoms): 512 s on 16 vCPUs (AMD EPYC)."]}